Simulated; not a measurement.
{"formula": "Tc2C", "space_group": "P6_3/mmc", "property": "electric field gradients and quadrupole couplings", "method": {"name": "r²SCAN", "program": "dft", "known_error": "In our tests on 74 crystals, 83 quadrupole couplings of various elements lay typically 10% from the measured ones, and within 25% four times in five, though small ones can be far off."}, "notes": ["The gradients are for atoms at rest. Vzz is the tensor's principal value of largest size. A coupling is the size of eQVzz/h, for the isotope's tabulated quadrupole moment Q (Stone, IAEA, INDC(NDS)-0833, 2021)."], "caution": "Some of these results are doubtful; see the notes after them.", "values": {"sites": {"Tc": {"Vzz_1e21_V_per_m2": -5.57, "asymmetry": 0.0, "Vzz_axis": "along c", "isotope": "99Tc", "quadrupole_coupling_size_MHz": 17.4, "highest_NQR_line_MHz": 2.89}, "C": {"Vzz_1e21_V_per_m2": -0.19, "asymmetry": 0.0}}}, "structure": {"cell": {"a": 2.83, "c": 9.746}, "sites": [["Tc", "4f", "1/3", "2/3", 0.6089], ["C", "2c", "1/3", "2/3", 0.25]], "relaxed_in": "r²SCAN", "starting_structure": "a calculated one from the Open Quantum Materials Database"}, "ground_state": {"method": "r²SCAN", "program": "dft", "energy_above_hull_meV_per_atom": 0, "magnetic_order": "none"}, "notes_on_the_results": {"notes": ["By Löwdin's projections, Tc's d orbitals hold 5.94 electrons, and dxy + dx²−y² − (dxz + dyz)/2 − dz² is +0.04, with z along the axis of Vzz. These counts move charge from anions to cations, so they compare only between sites with like neighbours, and to about 0.03 electron. A positive imbalance makes Vzz more positive, but uneven p orbitals, which aren't counted, often outweigh it.", "At C, a coarser mesh of k-points may change the gradient by up to a quarter, or by 0.04 × 10²¹ V/m² where it is small."]}, "run_times": {"this_property": ["r²SCAN single point with electric field gradients, 2 runs (6 atoms): 12 s (3,388 k-points) and 27 s (7,569 k-points) on 4 vCPUs (Intel Xeon).", "r²SCAN single point (6 atoms, 1,445 k-points): 10 s on 4 vCPUs (Intel Xeon).", "Together these used 3.3 vCPU-minutes."]}}